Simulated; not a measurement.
{"formula": "BaZnB2O5", "space_group": "C2", "property": "relaxed structure and formation energy", "method": {"name": "r²SCAN", "program": "dft", "known_error": "On oxides and halides in our tests, it missed measured formation enthalpies by 0.07 eV per atom and volumes by 1% on average. Its competing phases and elements may have used any of our builds. Put on one zero, their energies agreed within 0.13 meV per atom in nine of ten, but about one magnetic run in fifty ended in another state."}, "notes": ["A learned potential took the relaxation's first steps, and DFT finished it. No distortion of lower symmetry was looked for, except any that an order of spins or orbitals brings, so the crystal may be unstable against one.", "The hull is built from a list of measured and predicted phases of these elements, in the same method. Most of those were relaxed by a learned potential and then loosely by DFT, which in a few left the potential's cell as it was.", "A label such as O1 counts that element's sites, in the structure's order.", "The formation energy is relative to bcc Ba, hcp Zn, α-rhombohedral B and O₂ molecules.", "Our list of phases has no other structure of this formula, so none was compared.", "The gap in r²SCAN is typically 20 to 30% too narrow, by our tests."], "structure": {"cell": {"a": 6.281, "b": 9.171, "c": 4.164, "beta": 99}, "sites": [["Ba", "2a", 0, 0, 0], ["Zn", "2b", 0, 0.4027, 0.5], ["B", "4c", 0.1725, 0.6915, 0.3748], ["O", "2b", 0, 0.7593, 0.5], ["O", "4c", 0.1999, 0.2776, 0.7821], ["O", "4c", 0.2122, 0.5465, 0.4103]], "relaxed_in": "r²SCAN", "before_relaxation": {"source": "a calculated one, made by putting other elements into a structure from the Materials Project or the Crystallography Open Database and relaxing it with the learned potential PET-OMat", "space_group": "C2", "cell": {"a": 6.37, "b": 9.303, "c": 4.231, "beta": 98.87}, "sites": [["Ba", "2a", 0, 0, 0], ["Zn", "2b", 0, 0.4062, 0.5], ["B", "4c", 0.1728, 0.6936, 0.3773], ["O", "2b", 0, 0.7598, 0.5], ["O", "4c", 0.2008, 0.2804, 0.7767], ["O", "4c", 0.2133, 0.5494, 0.41]]}}, "values": {"formation_energy_eV_per_atom": -2.612, "energy_above_hull_meV_per_atom": 9, "cohesive_energy_eV_per_atom": 5.96, "band_gap_eV": 4.17, "gap_is_direct": false, "least_direct_gap_eV": 4.61, "density_g_per_cm3": 4.27, "volume_Å3_per_atom": 13.16, "magnetic_order": "none", "dimensions_of_bonding": 3, "is_polar": true, "nearest_neighbours_Å": {"B–O": 1.36, "Zn–O": 1.95, "Ba–O": 2.71}, "neighbours": {"Ba": "10 O at 2.71 to 3.04 Å", "Zn": "4 O at 1.95 Å [ZnO₄, with angles of 95, 97, 108 and 133°]", "B": "3 O (2 at 1.36 and 1 at 1.42 Å)", "O1": "2 B at 1.42 Å (128° apart) and 2 Ba at 3.03 Å", "O2": "1 B at 1.36 Å, 1 Zn at 1.95 Å (B–O–Zn 115°) and 2 Ba at 2.83 and 3.04 Å", "O3": "1 B at 1.36 Å, 1 Zn at 1.95 Å (B–O–Zn 124°) and 2 Ba at 2.71 and 2.84 Å"}, "shortest_distances_of_other_pairs_Å": {"Ba–B": 3.28, "Ba–Zn": 3.6}, "lowest_mixture_of_other_formulas": [{"formula": "BaB2O4", "space_group": "P2_1/c", "share_of_atoms": 0.778, "formation_energy_eV_per_atom": -2.903, "structure_is_from": "our own calculations"}, {"formula": "ZnO", "space_group": "P6_3mc", "share_of_atoms": 0.222, "formation_energy_eV_per_atom": -1.636, "structure_is_from": "the Materials Project"}], "energy_above_that_mixture_meV_per_atom": 9}, "notes_on_the_results": {"notes": ["Through its 10 O, Ba shares faces with 2 Ba, edges with 2 Zn and 4 B, and corners with 4 Ba, 4 Zn and 4 B. Through its 4 O, Zn shares edges with 2 Ba, and corners with 4 Ba and 4 B. Through its 3 O, B shares edges with 2 Ba, and corners with 2 Ba, 2 Zn and 1 B (B–O–B 128°).", "The BaB₂O₄ in the mixture lies 8 meV per atom below a measured form, which is in space group R3c (COD 2015570).", "No moments survive from a start with parallel spins.", "The band gap is indirect, from a point near k = (0.71, 0, −0.29) to Γ. The least direct gap lies at Γ. Here k is in the reciprocal axes of the conventional cell."]}, "run_times": {"relaxation_and_ground_state": ["r²SCAN single point, 2 runs (9 atoms): 12 s (324 k-points) and 14 s (80 k-points, spin-polarised) on 4 vCPUs.", "r²SCAN relaxation (9 atoms, 80 k-points, 5 steps): 14 s on 4 vCPUs (Intel Xeon 6975P-C).", "r²SCAN single point with band energies, 2 runs (9 atoms, 80 k-points): 22 s (bands at 173 k-points) and 35 s (bands at 15 k-points) on 4 vCPUs.", "Together these used 6.5 vCPU-minutes."]}}